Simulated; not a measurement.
{"formula": "BaMnGe", "space_group": "P4/nmm", "property": "phonon spectrum", "method": {"name": "harmonic phonons by finite displacements in r²SCAN", "program": "The DFT code for the forces and phonopy 4.13 for the interpolation, with our own scripts for the force constants and sums", "known_error": "In our tests on crystals that r²SCAN makes magnetic metals, the highest optical frequency at Γ, without any longitudinal shift, was typically 4% from the measured one and at worst 19% (12 crystals), but it gave a stable ferromagnet (hcp Co) a large imaginary mode in two programs."}, "notes": ["The force constants are from frozen waves at 8 distinct wavevectors, on a superlattice that is at least 12 Å across.", "The electrons are smeared by 0.15 eV, which weakens any anomaly that comes from the Fermi surface.", "The sums over the modes are given whether or not the crystal survives to each temperature, and leave out anharmonicity, thermal expansion, the electrons' part and the spins' part.", "The k-points can move a metal's low modes far: in our tests a denser mesh raised one by half in one metal, and made a large imaginary one real in another.", "An instability that the Fermi surface causes between the calculated wavevectors could be missed, as could a weak one to a uniform strain.", "The Debye temperature is that of a Debye spectrum with the same mean frequency, and can lie far from the usual one, which rests on the sound waves.", "The dispersion's lines are in the reciprocal axes of the conventional cell, and run from Γ up to the wave that doubles the primitive cell. A point with * is interpolated, which is least sure for the lowest branches, and can make a real mode imaginary.", "The remaining notes are on the crystal's structure and ground state.", "r²SCAN can give a metal moments that are too large, or that the real one lacks, and can choose the wrong order.", "r²SCAN's large moments on Mn made several metals' volumes over 5% too large in our tests."], "caution": "Some of these results are doubtful; see the notes after them.", "structure": {"origin_choice": 2, "cell": {"a": 4.498, "c": 7.985}, "sites": [["Ba", "2c", 0.25, 0.25, 0.3258], ["Mn", "2a", 0.75, 0.25, 0], ["Ge", "2c", 0.25, 0.25, 0.817]], "relaxed_in": "r²SCAN", "starting_structure": "a measured one from the Crystallography Open Database"}, "values": {"has_imaginary_modes": false, "highest_frequency_cm-1": 201, "optical_frequencies_at_gamma_cm-1": [76, 76, 87, 103, 103, 104, 104, 105, 143, 163, 179, 179, 184, 184, 200], "frequencies_at_zone_boundary_cm-1": {"Z": [29, 29, 36, 65, 65, 75, 103, 103, 107, 107, 123, 139, 163, 178, 178, 184, 184, 201], "X": [61, 61, 72, 72, 88, 88, 98, 98, 117, 117, 147, 147, 164, 164, 182, 182, 191, 191], "R": [66, 66, 74, 74, 74, 74, 97, 97, 123, 123, 147, 147, 167, 167, 182, 182, 188, 188], "A": [69, 69, 80, 80, 94, 94, 106, 106, 127, 127, 149, 149, 158, 158, 183, 183, 185, 185], "M": [71, 71, 74, 74, 98, 98, 106, 106, 127, 127, 148, 148, 158, 158, 182, 182, 184, 184]}, "dispersion_cm-1": {"(ζ, 0, 0)": {"ζ = 0": [0, 0, 0, 76, 76, 87, 103, 103, 104, 104, 105, 143, 163, 179, 179, 183, 183, 200], "ζ = 1/8*": [22, 23, 37, 75, 76, 80, 103, 104, 105, 111, 111, 141, 163, 179, 179, 184, 185, 198], "ζ = 1/4*": [43, 45, 67, 71, 73, 76, 103, 103, 112, 119, 122, 141, 163, 179, 179, 185, 188, 194], "ζ = 3/8*": [60, 63, 63, 70, 76, 91, 100, 101, 116, 117, 136, 147, 161, 174, 180, 184, 190, 191], "ζ = 1/2": [61, 61, 72, 72, 88, 88, 98, 98, 117, 117, 147, 147, 164, 164, 182, 182, 191, 191]}, "(ζ, ζ, 0)": {"ζ = 0": [0, 0, 0, 76, 76, 87, 103, 103, 104, 104, 105, 143, 163, 179, 179, 183, 183, 200], "ζ = 1/8*": [30, 34, 49, 72, 76, 79, 105, 106, 109, 112, 114, 141, 163, 177, 181, 183, 188, 197], "ζ = 1/4": [57, 60, 62, 68, 87, 89, 107, 112, 118, 120, 121, 142, 160, 173, 182, 185, 189, 192], "ζ = 3/8*": [64, 65, 72, 79, 95, 101, 103, 112, 121, 126, 137, 151, 153, 166, 182, 183, 185, 188], "ζ = 1/2": [71, 71, 74, 74, 98, 98, 106, 106, 127, 127, 148, 148, 158, 158, 182, 182, 184, 184]}, "(0, 0, ζ)": {"ζ = 0": [0, 0, 0, 76, 76, 87, 103, 103, 104, 104, 105, 143, 163, 179, 179, 183, 183, 200], "ζ = 1/8*": [10, 10, 13, 74, 74, 85, 103, 103, 104, 104, 108, 142, 163, 179, 179, 184, 184, 200], "ζ = 1/4*": [19, 19, 24, 71, 71, 81, 103, 103, 106, 106, 114, 142, 163, 179, 179, 184, 184, 201], "ζ = 3/8*": [26, 26, 33, 67, 67, 77, 103, 103, 107, 107, 120, 140, 163, 178, 178, 184, 184, 201], "ζ = 1/2": [29, 29, 36, 65, 65, 75, 103, 103, 107, 107, 123, 139, 163, 178, 178, 184, 184, 201]}}, "density_of_states": {"bin_width_cm-1": 20, "percent_of_modes": [0, 2, 5, 18, 9, 20, 5, 9, 9, 22, 0]}, "mean_frequency_cm-1": 123, "mean_frequency_by_element_cm-1": {"Ba": 83, "Mn": 150, "Ge": 137}, "debye_temperature_of_the_mean_frequency_K": 236, "widest_gap_cm-1": 0, "zero_point_energy_meV_per_atom": 22.9, "vibrational_free_energy_meV_per_atom": {"50 K": 22, "100 K": 16, "200 K": -9, "298 K": -46, "600 K": -202, "1000 K": -470}, "vibrational_entropy_J_per_K_mol_atoms": {"50 K": 5.7, "100 K": 16.2, "200 K": 31.1, "298 K": 40.5, "600 K": 57.7, "1000 K": 70.3}, "isochoric_heat_capacity_J_per_K_mol_atoms": {"50 K": 10.7, "100 K": 19.0, "200 K": 23.2, "298 K": 24.1, "600 K": 24.7, "1000 K": 24.9}, "isochoric_specific_heat_at_298_K_J_per_g_K": 0.273, "mean_on_site_force_constant_N_per_m": {"Ba": 61, "Mn": 78, "Ge": 87}, "rms_displacement_along_one_axis_at_298_K_Å": {"Ba": 0.106, "Mn": 0.103, "Ge": 0.099}, "rms_displacement_along_one_axis_at_0_K_Å": {"Ba": 0.041, "Mn": 0.049, "Ge": 0.045}, "rms_displacement_by_axis_at_298_K_Å": {"Ba": {"c": 0.113, "perpendicular to c": 0.102}, "Mn": {"c": 0.104, "perpendicular to c": 0.103}, "Ge": {"c": 0.115, "perpendicular to c": 0.091}}}, "ground_state": {"method": "r²SCAN", "program": "dft", "energy_above_hull_meV_per_atom": 0, "magnetic_order": "antiferromagnetic"}, "notes_on_the_results": {"notes": ["The zone's boundary is listed only where a wave doubles the cell. The softest mode there has 43% of its kinetic energy on Ba, 32% on Ge and 25% on Mn, and moves the atoms mostly perpendicular to c.", "The spectrum has no gap wider than 6 cm⁻¹.", "It's calculated as a metal, without LO–TO splitting, so if the real crystal has a gap, the top of each band of modes may be too low.", "The forces are those of its calculated antiferromagnetic order at 0 K."]}, "run_times": {"this_property": ["r²SCAN single point, 26 runs (spin-polarised): from 12 s (12 atoms, 256 k-points) to 2.6 min (48 atoms, 64 k-points) on 16 vCPUs, summing to 32 min.", "phonopy, phonon spectrum and thermal properties from given force constants (6 atoms): 1 s on 4 vCPUs (AMD EPYC).", "phonopy, phonon density of states from given force constants (6 atoms): 2 s on 4 vCPUs (AMD EPYC).", "phonopy, phonon dispersion from given force constants (6 atoms): 2 s on 4 vCPUs (AMD EPYC).", "Together these used 8.6 vCPU-hours."]}}